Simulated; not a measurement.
{"formula": "Ba3NiO5", "space_group": "I4/mcm", "property": "magnetic ground state among collinear orders", "method": {"name": "r²SCAN+U (U = 2.4 eV on Ni)", "program": "dft", "known_error": "On oxides and halides with a U in our tests, it told rightly whether a magnet has a net moment or is an antiferromagnet in 158 of 184, missed measured ordered moments by 0.3 μB on average, and gave an order to 10 of 11 that really have none. Its competing phases and elements may have used one too. Put on one zero, their energies agreed within 0.13 meV per atom in nine of ten, but about one magnetic run in fifty ended in another state."}, "notes": ["The moments are spins alone, and a site's is that within a sphere whose radius is about 0.4 of its atom's shortest bond.", "A label such as O1 counts that element's sites, in the structure's order."], "caution": "Some of these results are doubtful; see the notes after them.", "values": {"magnetic_order": "ferromagnetic", "kind_of_order_is_decided_in_this_method": true, "net_moment_μB_per_formula_unit": 4.0, "magnetisation_T": 0.3, "site_moments_μB": {"Ni": 1.92, "O1": 0.29, "O2": 0.37}, "spin_polarisation_at_fermi_level_percent": -100, "whole_band_gap_of_the_insulating_spin_eV": 4.89, "list_of_orders": [{"order": "parallel spins", "energy_meV_per_magnetic_atom": 0}, {"order": "spins opposed in none of the Ni–Ni pairs at 5.10 Å, none at 5.16 Å and all at 5.80 Å", "energy_meV_per_magnetic_atom": 24}, {"order": "spins opposed in all of the Ni–Ni pairs at 5.10 Å, all at 5.16 Å and none at 5.80 Å", "energy_meV_per_magnetic_atom": 38}, {"order": "spins opposed in all of the Ni–Ni pairs at 5.10 Å, none at 5.16 Å and none at 5.80 Å", "energy_meV_per_magnetic_atom": 48}]}, "structure": {"cell": {"a": 7.257, "c": 11.617}, "sites": [["Ba", "4a", 0, 0, 0.25], ["Ba", "8h", 0.1741, 0.6741, 0], ["Ni", "4b", 0, 0.5, 0.25], ["O", "4c", 0, 0, 0], ["O", "16l", 0.1395, 0.6395, 0.3463]], "relaxed_in": "r²SCAN+U (U = 2.4 eV on Ni)", "starting_structure": "a calculated one from the Alexandria database"}, "ground_state": {"method": "r²SCAN+U", "program": "dft", "energy_above_hull_meV_per_atom": 68}, "notes_on_the_results": {"notes": ["By their coarse meshes of k-points, the list's energies can be several meV off.", "The polarisation is averaged over about 0.1 eV, and is negative since it favours the minority spin.", "This is the lowest state found from 18 collinear starts. The list's distances and energies, per Ni, are from rougher runs with fewer k-points, on one structure close to the final one. With the two compared states relaxed and with the full k-points, the best other state lies 4.8 meV per Ni higher. The list leaves out further states, from +49 up.", "Parallel spins gain 6.0 meV per Ni on leaving the crystal's symmetry, under which the electrons share a degenerate level's orbitals equally. That comes from filling some of those orbitals rather than others, together with the distortion, and mostly from the filling if the atoms hardly move.", "A distortion to a lower symmetry strains the crystal by up to 0.6% and shifts atoms by up to 0.01 Å, which is averaged out in the structure that is given.", "The electrons with a U may settle in several states, and this is the lowest that a search found in this cell.", "It is a half-metal, with its gap in the majority spin.", "The crystal comes out as a metal with its U, which suits insulators: a U favours moments, and an order of charges or orbitals that would open a gap can be missed."]}}